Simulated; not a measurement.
{"formula": "Na3Fe3(PO4)4", "space_group": "C2/c", "property": "orbital make-up of the electronic states", "method": {"name": "r²SCAN+U (U = 2.5 eV on Fe), with Löwdin's projections of the states", "program": "our DFT code", "known_error": "In our tests on eleven compounds of Cr to Ni, VASP's U, which acts on other orbitals than our DFT code's, gave the d states 1 to 9 points more of the valence edge, in one made the lowest empty state another band's, and moved the d states' centre up by up to 0.4 eV and the anion's p down by up to 0.6 in the five where those were compared, while another choice of orbitals often changes a share by 10 to 60% of itself."}, "notes": ["Our DFT code projects the states on free atoms' orbitals, made orthogonal by Löwdin's method, and our own script averages over energy, so counts and shares are approximate.", "A shell's centre is the mean energy of the middle 80% of its filled states, over all its element's atoms, and its marks are the means around their 10% and 90% points. Its count includes its share of the bonds, so a formally empty shell has one too.", "What a shell has below the lowest energy that is counted, as in the 2s bands of N, O and F, is left out, so its count can be short.", "Energies are from the valence-band top, and states are counted down to −12 eV. A shell may have gaps between its marks, so its centre is a mean and needn't be a level. Weight in a distant band can pull a mark far out, and the centre too.", "The U lowers the filled states of the shell that it acts on and raises the empty ones, so these figures depend on its size.", "The shares of the highest filled and the lowest empty state are means over any states that are degenerate with them. Those within 0.3 eV can differ, since a flatter band nearby can outweigh that state.", "The rest of the states lies in shells that aren't named, such as most elements' outer s, or in no orbital, as between the atoms. Most metals' empty p shells aren't projected on, so their neighbours' counts and shares take in part of that weight.", "The remaining notes are on the crystal's structure and ground state.", "A non-collinear magnetic order, of which none was calculated, may be lower.", "In our tests on oxides, the gap in r²SCAN with a U missed measured ones by 0.5 eV on average, and was about as often too wide as too narrow.", "r²SCAN+U can choose the wrong magnetic order, or give one to a crystal that really has none."], "structure": {"cell": {"a": 19.561, "b": 6.408, "c": 10.613, "beta": 91.73}, "sites": [["Na", "4e", 0, 0.6276, 0.25], ["Na", "8f", 0.0829, 0.1375, 0.471], ["Fe", "4c", 0.25, 0.25, 0], ["Fe", "8f", 0.156, 0.4754, 0.2479], ["P", "8f", 0.0867, 0.3399, 0.9905], ["P", "8f", 0.2019, 0.0214, 0.7425], ["O", "8f", 0.0249, 0.2088, 0.9581], ["O", "8f", 0.0832, 0.4549, 0.1187], ["O", "8f", 0.0948, 0.4881, 0.3878], ["O", "8f", 0.1513, 0.2008, 0.9934], ["O", "8f", 0.1577, 0.2116, 0.7136], ["O", "8f", 0.1574, 0.1644, 0.2744], ["O", "8f", 0.2436, 0.4433, 0.1467], ["O", "8f", 0.2463, 0.4805, 0.8647]], "relaxed_in": "r²SCAN+U (U = 2.5 eV on Fe)", "starting_structure": "a measured one from the Crystallography Open Database"}, "values": {"filled_shells": {"Fe 3d": {"electrons_per_atom": 5.6, "centre_eV": -5.79, "lower_mark_eV": -7.6, "upper_mark_eV": -1.9}, "P 3p": {"electrons_per_atom": 1.0, "centre_eV": -5.05, "lower_mark_eV": -7.0, "upper_mark_eV": -2.5}, "O 2p": {"electrons_per_atom": 5.1, "centre_eV": -2.89, "lower_mark_eV": -6.7, "upper_mark_eV": -0.6}}, "shares_within_0.3_eV_of_the_valence_band_top_percent": {"O 2p": 90, "Fe 3d": 7, "the rest": 2}, "shares_within_0.3_eV_of_the_conduction_band_bottom_percent": {"Fe 3d": 90, "O 2p": 8, "P 3p": 1, "the rest": 1}, "shares_of_the_highest_filled_state_percent": {"O 2p": 88, "Fe 3d": 10, "the rest": 2}, "shares_of_the_lowest_empty_state_percent": {"Fe 3d": 92, "O 2p": 6, "P 3p": 1, "the rest": 1}}, "ground_state": {"method": "r²SCAN+U", "program": "our DFT code", "energy_above_hull_meV_per_atom": 0, "magnetic_order": "antiferromagnetic"}, "run_times": {"this_property": ["Our DFT code, r²SCAN+U single point with density of states (104 atoms, 3×3×3 k-mesh, 180-point k-mesh for the density of states, spin-polarised): 60 min on 16 vCPUs (AMD EPYC)."]}}